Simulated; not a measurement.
{"formula": "C10H10N2O2", "space_group": "P2_1/c", "property": "refractive index and optical absorption", "method": {"name": "r²SCAN+rVV10 by independent particles, moved to HSE06's gap, without excitons, local fields, phonons or spin–orbit coupling", "program": "dft", "known_error": "In our tests on three crystals of molecules or rare-gas atoms the refractive index was 6 to 9% too high, partly because their relaxed cells are denser than the measured ones."}, "notes": ["Local fields, which are strong in a molecule or a molecular ion, would lower the index most along its bonds, and can halve the birefringence, though they hardly changed a carbonate's.", "The onsets rest on HSE06's gap, which is too narrow in such crystals, and leave out excitons, which lower a real edge and so take back much of that error, or reverse it. In our two tests, that gap lay 0.3 and 0.4 eV above the measured edge of absorption.", "Coordinates of k are in the reciprocal axes of the conventional cell."], "caution": "The crystal's structure or ground state is in some doubt; see the notes after the results.", "values": {"refractive_index_at_long_wavelengths": 1.75, "electronic_permittivity": 3.05, "refractive_index_at_589_nm": 1.79, "refractive_index_at_589_nm_by_polarisation": {"nearly perpendicular to the ab plane": 1.65, "along b": 1.84, "at 3° from a": 1.88}, "birefringence_at_long_wavelengths": 0.204, "birefringence_at_589_nm": 0.226, "abbe_number": 19, "onset_of_direct_absorption_at_1_per_μm_eV": 2.94, "onset_above_band_gap_eV": 0.04, "onset_of_direct_absorption_at_10_per_μm_eV": 4.59, "direct_absorption_at_589_nm_per_μm": 0, "efficiency_of_an_ideal_solar_cell_0.5_μm_thick_by_direct_absorption_percent": 2.5}, "structure": {"cell": {"a": 8.679, "b": 7.658, "c": 6.788, "beta": 89.71}, "sites": [["C", "4e", 0.0578, 0.1584, 0.0367], ["C", "4e", 0.1302, 0.008, 0.1032], ["C", "4e", 0.351, 0.5246, 0.0757], ["C", "4e", 0.4134, 0.6433, 0.9407], ["C", "4e", 0.4389, 0.1185, 0.6344], ["H", "4e", 0.1039, 0.2126, 0.5674], ["H", "4e", 0.1618, 0.6586, 0.1172], ["H", "4e", 0.2367, 0.0139, 0.1861], ["H", "4e", 0.3463, 0.7553, 0.894], ["H", "4e", 0.3922, 0.209, 0.7423], ["O", "4e", 0.2068, 0.5422, 0.1521], ["N", "4e", 0.0723, 0.6496, 0.5664]], "relaxed_in": "r²SCAN+rVV10", "starting_structure": "a measured one from the Crystallography Open Database"}, "ground_state": {"method": "r²SCAN+rVV10", "program": "dft", "energy_above_hull_meV_per_atom": 230, "magnetic_order": "none"}, "notes_on_the_results": {"notes": ["Every transition is moved up by 0.95 eV, which makes the least direct gap 2.90 eV, as in HSE06. That is also its band gap.", "The transition across r²SCAN+rVV10's least direct gap, at the zone-boundary point k = (0.5, 0.5, 0.5), is weak: its Kane energy 2|p|²/m is 0.02 eV, as a mean over polarisations. Several states lie at each end, and the Kane energy is summed over those at one end. The first transition at that point whose mean Kane energy is 1 eV or more lies 1.85 eV higher.", "The polarisations' onsets lie close together: their spread, from where one reaches 1 per μm to where all do, is 0.08 eV.", "Up to 10 eV, the mean ε₂, smoothed by 0.1 eV, has 8 peaks, of which the lowest in energy and the most prominent are 0.23 at 3.1 eV, 4.9 at 5.6 eV, 3.9 at 6.4 eV and 3.8 at 7.1 eV.", "Sunlight (AM1.5G) offers 2.4 mA/cm² above the band gap of 2.90 eV, of which a film 500 nm thick on a mirror, with no reflection at its front, absorbs 1.1. With only the radiative loss of a perfect absorber with that gap, a film's efficiency would be 2.5%.", "The remaining notes are on the crystal's structure and ground state.", "Its volume ends 5% smaller than in the measured structure from which it began. The calculation leaves out thermal and zero-point expansion.", "Another structure of this formula, in space group P2_12_12_1, made of separate C₅H₅ON molecules, lies 56 meV per atom below the crystal.", "In our tests on crystals of molecules, so narrow a gap in r²SCAN+rVV10 was typically 25 to 40% narrower than HSE06's, which may itself be too narrow."]}, "run_times": {"this_property": ["HSE06 single point with band energies (48 atoms, 24 k-points, bands at 4 k-points): 26 s on 16 vCPUs (AMD EPYC).", "r²SCAN+rVV10 single point with independent-particle optics (48 atoms, 48 k-points, 24-point k-mesh for the optics, 184 bands, k·p interpolation between the k-points): 37 s on 16 vCPUs (AMD EPYC).", "r²SCAN+rVV10 single point with independent-particle optics (48 atoms, 48 k-points, 1 k-point for the optics, 62 empty bands): 21 s on 16 vCPUs (AMD EPYC).", "Together these used 22 vCPU-minutes."]}}